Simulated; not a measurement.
{"case": "C in place of Si at the interface of CoSi₂(111) on Si(111), type B", "method": "The results below are calculated by density functional theory, and not measured. Each follows the name of its functional. The learned potential PET-MAD relaxed 177 starting structures. From its lowest and undistorted sites, r²SCAN in our DFT code (PAW, 500 eV, Gaussian smearing of 0.1 eV) relaxed 15 to 0.02 eV/Å on a shifted 3×3 k-mesh, and gave the listed sites' values on 6×6. The slab has a dipole correction. Its two ends are held, at the distance that PET-MAD's relaxation or else the clean cell gave, unless r²SCAN's stress across it was over 0.3 GPa and so reset that. HSE06, also in our DFT code, ran on the whole cell at r²SCAN's structures. Its value is its difference from r²SCAN on 4×4, added to r²SCAN's. Taking that on 3×3 instead moves the energies and shifts that are given by up to 0.03 eV. For 4 of HSE06's sites our DFT code warned that a state with a gap or unpaired electrons might lie lower, which wasn't pursued. Band edges are the bulk crystal's in the same functional, placed in the cell by the potential at its atoms. For the lower density, only each region's lowest site, and any undistorted rival of a distorted one, were relaxed again by r²SCAN in a wider cell, with spin where they had it and values on 3×3. The meshes leave a change of under about 0.03 eV between the densities unresolved. A site has spin only where a moment is given. Nothing has spin–orbit coupling.", "check_against_measurements": "This method failed its check against measurements: r²SCAN missed 14 segregation and partition energies at silicides and germanides by 0.46 eV (root mean square), against 0.28 eV for guessing zero, though nearly all of those rest on one study each and about half weren't at equilibrium. Its shifts at the lowest site missed 22 measured changes in the effective barrier, mostly at unknown densities of dopant, by 0.26 eV, against 0.29 eV for guessing no change, and had the right sign for only 11 of the 15 that were 0.1 eV or more. No measurement tested the segregation energy from the semiconductor's interior, which site is lowest, the barriers themselves, or any value in HSE06 or at the lower density.", "numerical_checks": "In 24 cases at contacts, r²SCAN single points in VASP came within 0.08 eV of our DFT code's for one segregation energy each and any shift, and a finer k-mesh moved those by up to 0.04 eV. A longer search found no lower site for that energy but for a form of Se in Si that only a dense sheet can take. A slab thinner by a fifth moved four dopants' energies at one contact by up to 0.07 eV from the semiconductor's interior and 0.13 eV from the metal's.", "limits": "This is one ordered interface at 0 K, with one dopant atom in each cell. It has no steps, dislocations, vacancies, clusters or second phases, which can dominate a real sample, and nothing tests whether so much of the dopant would dissolve.", "interface": "Calculated figures here are r²SCAN's, unless another method is named. CoSi₂ (fluorite type, space group Fm-3m, with a = 5.32 Å before straining) is laid with its (111) face on Si(111), and its [−1 0 1] direction along the semiconductor's [1 0 −1]. The semiconductor has r²SCAN's own lattice, and the contact is strained to fit it, by +2.4% both along that direction and across it. That leaves it under a mean tension of 5.6 GPa, which a relaxed film lacks. That stress lowers a dopant's energy inside the contact by about 0.18 eV for each 5 Å³ that it adds, and does the opposite for one that shrinks the crystal. The Si ends in a plane of 4 Si. The next plane has 4 Si, and the one over it 4 Co. The bonds from the semiconductor to the contact, up to 1.2 times the sum of the covalent radii, are 4 Si–Co of 2.35 Å. In type B the silicide is turned by 180° about the normal. Each Co atom at the interface has eight Si neighbours. The slab has 29 Å of the semiconductor under 16 Å of the contact. The contact's far face is held on the strained crystal's sites, and is bare. Hydrogen closes every bond of the semiconductor's far face. The learned potential PET-MAD searched over where each crystal ends and how the two lie, with single atoms of Co and Si added or removed, and r²SCAN relaxed 5 of its lowest structures. The lowest of those was taken. Short anneals with that potential then found no lower arrangement of the same atoms. The search may have missed a lower structure, and kept only abrupt ones, so any mixing or further reaction of the two crystals is left out. The structure wasn't compared with a measured one.", "definitions": "The segregation energy is that of the cell with C on the lowest site found at the interface, less that with it on the lowest found in one side's interior, both in place of Si. It is negative where the dopant prefers the interface, which reaches from about 4.5 Å under the boundary to 2.9 Å over it. The boundary is the height at which Si, below, meets CoSi₂. The energies in sites count from that lowest site at the interface. Every cell is neutral and has one dopant, so in an interior too the dopants form a sheet. Its carriers can pass to the other side, 1 to 2 nm away, so that reference isn't a bulk crystal's at a set Fermi level. The shift is the doped cell's barrier for electrons less the clean cell's, from the electrostatic potential at the deep atoms of each side, so that it includes any band bending in the first 1 to 2 nm. The barrier for holes changes by as much the other way. A barrier lies between the Fermi level and a band edge of bulk Si, and is negative where the Fermi level is in that band. C was also tried in place of Co or as an interstitial, with DFT only where the potential put that near the lowest. Sites that replace different atoms are compared at the chemical potentials that the crystals Si and CoSi₂ set.", "warnings": ["In r²SCAN the fit leaves CoSi₂ under a mean tension of 5.6 GPa, which can move a misfitting dopant's energy there by tenths of an eV from a relaxed film's.", "Some of these results are doubtful; see the notes after them."], "dopant_density_in_1e14_per_cm2": 1.95, "segregation_energy_eV": {"from the interior of Si": {"r2SCAN": 0.03, "HSE06": 0.03}, "from the interior of CoSi₂": {"r2SCAN": -1.6, "HSE06": -1.61}}, "electron_barrier_shift_eV": {"r2SCAN": -0.07, "HSE06": -0.08}, "lowest_site_at_the_interface": {"relaxed_in": "r2SCAN", "place": "the third atomic layer of Si", "sort": "in place of Si", "height_over_the_boundary_A": -4.3, "neighbours": "4 Si at 1.99 to 2.08 Å", "replaces_atom": 70}, "partition_energy_eV": {"inside CoSi₂ less inside Si": {"r2SCAN": 1.64, "HSE06": 1.65}}, "barriers_eV": {"r2SCAN": {"clean": {"for electrons": 0.53, "for holes": 0.25}, "doped": {"for electrons": 0.46, "for holes": 0.32}}, "HSE06": {"clean": {"for electrons": 0.71, "for holes": 0.45}, "doped": {"for electrons": 0.63, "for holes": 0.53}}}, "at_a_lower_density_in_r2SCAN": {"dopant_density_in_1e14_per_cm2": 0.65, "segregation_energy_eV": {"from the interior of Si": 0.04, "from the interior of CoSi₂": -1.78}, "electron_barrier_shift_eV": -0.01, "neighbours_at_the_interface": "4 Si at 2.02 Å"}, "over_all_sorts_of_site_in_r2SCAN": {"lowest_sort": {"at the interface": "in place of Si", "inside Si": "in place of Si", "inside CoSi₂": "in place of Co"}, "segregation_energy_eV": {"from the interior of Si": 0.03, "from the interior of CoSi₂": -0.52}, "electron_barrier_shift_eV": -0.07}, "sites": [{"relaxed_in": "r2SCAN", "place": "the interior of Si", "sort": "in place of Si", "height_over_the_boundary_A": -14.6, "neighbours": "4 Si at 1.98 to 2.08 Å", "replaces_atom": 36, "counts_as_the_interface": false, "energy_eV": {"r2SCAN": -0.03, "HSE06": -0.03}}, {"relaxed_in": "r2SCAN", "place": "the sixth atomic layer of Si", "sort": "in place of Si", "height_over_the_boundary_A": -8.3, "neighbours": "4 Si at 1.98 to 2.08 Å", "replaces_atom": 40, "counts_as_the_interface": false, "energy_eV": {"r2SCAN": -0.03}}, {"relaxed_in": "r2SCAN", "place": "the third atomic layer of Si", "sort": "in place of Si", "height_over_the_boundary_A": -4.3, "neighbours": "4 Si at 1.99 to 2.08 Å", "replaces_atom": 70, "counts_as_the_interface": true, "energy_eV": {"r2SCAN": 0.0, "HSE06": 0.0}, "electron_barrier_shift_eV": {"r2SCAN": -0.07, "HSE06": -0.08}}, {"relaxed_in": "r2SCAN", "place": "the second atomic layer of Si", "sort": "in place of Si", "height_over_the_boundary_A": -1.9, "neighbours": "4 Si at 1.96 to 2.08 Å", "replaces_atom": 71, "counts_as_the_interface": true, "energy_eV": {"r2SCAN": 0.01, "HSE06": 0.08}, "electron_barrier_shift_eV": {"r2SCAN": 0.16, "HSE06": 0.17}}, {"relaxed_in": "r2SCAN", "place": "the first atomic layer of Si", "sort": "in place of Si", "height_over_the_boundary_A": -1.0, "neighbours": "3 Si at 1.89 to 1.93 Å and 1 Co at 2.16 Å", "replaces_atom": 72, "moved_off_that_site_A": 0.9, "counts_as_the_interface": true, "energy_eV": {"r2SCAN": 0.73}, "electron_barrier_shift_eV": {"r2SCAN": 0.01}}, {"relaxed_in": "r2SCAN", "place": "the interior of CoSi₂", "sort": "in place of Co", "height_over_the_boundary_A": 7.6, "neighbours": "4 Si at 1.97 to 2.12 Å", "replaces_atom": 113, "moved_off_that_site_A": 0.6, "counts_as_the_interface": false, "energy_eV": {"r2SCAN": 0.52}}, {"relaxed_in": "r2SCAN", "place": "the interior of CoSi₂", "sort": "in place of Si", "height_over_the_boundary_A": 9.8, "neighbours": "4 Co at 1.92 to 2.04 Å and 1 Si at 2.13 Å", "replaces_atom": 114, "moved_off_that_site_A": 0.6, "largest_move_of_another_atom_A": 0.8, "counts_as_the_interface": false, "energy_eV": {"r2SCAN": 1.6, "HSE06": 1.61}}], "change_in_an_electrons_potential_energy": {"about": "In r²SCAN, with the dopant on that lowest site: the median over the other atoms in slices of 4 Å, against the deep atoms of Si.", "height_over_the_boundary_A": [-30, -27, -22, -17, -14, -10, -6, -2, 2, 6, 10, 14, 17], "eV": [0.0, 0.0, 0.0, 0.0, 0.0, 0.04, -0.03, 0.09, 0.07, 0.07, 0.08, 0.07, 0.08]}, "structures": {"about": "Cartesian positions in Å, both relaxed in r²SCAN. The doped one has the lowest site at the interface, and began from PET-MAD's relaxed structure. Atoms count from 1.", "cell": [[7.6993, 0.0, 0.0], [-3.8496, 6.6678, 0.0], [0.0, 0.0, 61.9063]], "boundary_z": 38.22, "held_atoms": [1, 2, 8, 9, 15, 16, 22, 23, 29, 30, 31, 32, 120, 122, 123, 131, 133, 134, 142, 144, 145, 153, 155, 156], "clean": ["Si -1.916 3.330 7.995", "Si 0.008 4.442 8.755", "Si 0.011 4.439 11.109", "Si 1.936 5.550 11.895", "Si 1.938 5.548 14.251", "Si -3.836 6.660 15.037", "Si -3.834 6.658 17.394", "Si -3.840 6.665 7.995", "Si 1.934 1.108 8.755", "Si 1.936 1.105 11.109", "Si 3.861 2.217 11.895", "Si 3.863 2.215 14.251", "Si -1.911 3.326 15.037", "Si -1.909 3.324 17.394", "Si 1.934 3.331 7.996", "Si 3.859 4.442 8.755", "Si 3.861 4.439 11.109", "Si -1.913 5.550 11.895", "Si -1.911 5.548 14.252", "Si 0.013 6.660 15.037", "Si 0.015 6.658 17.394", "Si 0.009 6.664 7.995", "Si 5.783 1.107 8.755", "Si 5.786 1.105 11.109", "Si 0.011 2.217 11.895", "Si 0.013 2.215 14.251", "Si 1.938 3.326 15.037", "Si 1.940 3.324 17.394", "H -1.917 3.331 6.500", "H -3.843 6.665 6.500", "H 1.934 3.329 6.501", "H 0.007 6.664 6.500", "Si 1.940 1.101 18.180", "Si 1.942 1.100 20.537", "Si 3.867 2.211 21.322", "Si 3.869 2.209 23.679", "Si -1.906 3.320 24.465", "Si -1.904 3.319 26.822", "Si 0.021 4.430 27.608", "Si 0.022 4.428 29.965", "Si 1.947 5.540 30.750", "Si 0.015 4.435 18.180", "Si 0.017 4.433 20.537", "Si 1.942 5.545 21.322", "Si 1.944 5.543 23.679", "Si -3.831 6.654 24.465", "Si -3.828 6.652 26.822", "Si 1.946 1.096 27.608", "Si 1.947 1.094 29.965", "Si 3.872 2.206 30.750", "Si 5.790 1.101 18.180", "Si 5.792 1.100 20.537", "Si 0.017 2.211 21.322", "Si 0.019 2.209 23.679", "Si 1.944 3.320 24.465", "Si 1.946 3.319 26.822", "Si 3.870 4.430 27.608", "Si 3.872 4.428 29.965", "Si -1.903 5.540 30.750", "Si 3.865 4.435 18.180", "Si 3.867 4.434 20.537", "Si -1.908 5.545 21.322", "Si -1.906 5.543 23.679", "Si 0.019 6.654 24.465", "Si 0.021 6.652 26.822", "Si 5.795 1.096 27.608", "Si 5.797 1.095 29.965", "Si 0.022 2.206 30.750", "Si 1.948 5.539 33.107", "Si -3.827 6.650 33.893", "Si -3.823 6.648 36.241", "Si 1.951 1.092 37.137", "Si 0.019 2.199 39.100", "Si 0.023 2.205 33.107", "Si 1.948 3.316 33.893", "Si 1.952 3.315 36.241", "Si 3.876 4.426 37.137", "Si 1.944 5.532 39.100", "Co 5.794 1.087 39.485", "Si 5.798 1.085 41.914", "Si 1.945 3.310 40.379", "Co 0.021 6.643 42.619", "Si -0.001 6.655 44.929", "Si 0.017 2.200 43.371", "Co 0.020 4.421 39.484", "Si 0.024 4.419 41.914", "Si 3.870 6.644 40.379", "Co 5.795 3.309 42.619", "Si 5.773 3.321 44.929", "Si 1.941 5.534 43.371", "Si -1.902 5.538 33.108", "Si 0.023 6.650 33.893", "Si 0.027 6.648 36.241", "Si 5.801 1.092 37.138", "Si 3.869 2.199 39.100", "Si 3.873 2.205 33.107", "Si -1.902 3.316 33.893", "Si -1.898 3.314 36.241", "Si 0.026 4.426 37.137", "Si -1.905 5.532 39.100", "Co 1.944 1.087 39.484", "Si 1.949 1.085 41.914", "Si 5.795 3.310 40.379", "Co 3.870 6.643 42.619", "Si 3.849 6.655 44.929", "Si 3.866 2.200 43.371", "Co 3.869 4.421 39.485", "Si 3.874 4.419 41.914", "Si 0.020 6.644 40.379", "Co 1.946 3.309 42.619", "Si 1.924 3.321 44.929", "Si -1.908 5.534 43.371", "Co -1.926 5.544 45.662", "Si -1.922 5.541 47.957", "Si 5.772 1.100 46.368", "Co 3.847 4.433 48.674", "Si 3.862 4.424 50.980", "Si -0.007 6.658 49.381", "Co 1.934 3.315 51.678", "Si 1.925 3.321 53.972", "Si -1.920 5.540 52.421", "Co 0.000 2.209 54.689", "Si 3.850 4.431 55.406", "Co -0.001 2.210 45.662", "Si 0.003 2.207 47.957", "Si 3.847 4.434 46.368", "Co 5.772 1.099 48.674", "Si 5.787 1.091 50.980", "Si 1.918 3.324 49.381", "Co 0.009 6.649 51.678", "Si 0.000 6.654 53.972", "Si 0.004 2.206 52.421", "Co -1.925 5.543 54.689", "Si 5.774 1.097 55.406", "Co 1.924 5.544 45.662", "Si 1.928 5.541 47.957", "Si 1.922 1.100 46.368", "Co -0.003 4.433 48.674", "Si 0.012 4.424 50.980", "Si 3.843 6.658 49.381", "Co 5.783 3.315 51.678", "Si 5.774 3.321 53.972", "Si 1.929 5.540 52.421", "Co 3.850 2.209 54.689", "Si 0.000 4.431 55.406", "Co 3.848 2.210 45.662", "Si 3.853 2.207 47.957", "Si -0.003 4.434 46.368", "Co 1.922 1.099 48.674", "Si 1.937 1.091 50.980", "Si 5.768 3.324 49.381", "Co 3.858 6.649 51.678", "Si 3.850 6.654 53.972", "Si 3.854 2.206 52.421", "Co 1.925 5.543 54.689", "Si 1.925 1.097 55.406"], "doped": ["Si -1.916 3.330 8.206", "Si 0.008 4.442 8.965", "Si 0.009 4.439 11.321", "Si 1.934 5.550 12.109", "Si 1.935 5.549 14.467", "Si -3.841 6.660 15.257", "Si -3.840 6.658 17.617", "Si -3.840 6.665 8.206", "Si 1.934 1.108 8.965", "Si 1.934 1.105 11.321", "Si 3.858 2.216 12.107", "Si 3.859 2.215 14.464", "Si -1.917 3.326 15.252", "Si -1.916 3.324 17.609", "Si 1.934 3.331 8.206", "Si 3.859 4.442 8.965", "Si 3.859 4.439 11.321", "Si -1.916 5.550 12.109", "Si -1.916 5.549 14.467", "Si 0.009 6.661 15.252", "Si 0.009 6.659 17.609", "Si 0.009 6.664 8.206", "Si 5.783 1.107 8.965", "Si 5.784 1.105 11.321", "Si 0.009 2.216 12.109", "Si 0.009 2.214 14.467", "Si 1.934 3.326 15.252", "Si 1.935 3.324 17.609", "H -1.917 3.331 6.711", "H -3.843 6.665 6.711", "H 1.934 3.329 6.711", "H 0.007 6.664 6.711", "Si 1.936 1.103 18.400", "Si 1.938 1.102 20.759", "Si 3.859 2.211 21.563", "Si 3.860 2.210 23.930", "Si -1.903 3.327 24.695", "Si -1.896 3.328 27.056", "Si 0.012 4.430 27.926", "Si 0.011 4.429 30.336", "Si 1.991 5.570 30.997", "Si 0.009 4.436 18.392", "Si 0.010 4.434 20.747", "Si 1.933 5.544 21.536", "Si 1.933 5.542 23.891", "Si -3.839 6.654 24.663", "Si -3.837 6.652 27.012", "Si 1.934 1.095 27.797", "Si 1.934 1.093 30.140", "Si 3.863 2.205 30.907", "Si 5.781 1.103 18.400", "Si 5.781 1.102 20.759", "Si 0.010 2.213 21.536", "Si 0.011 2.212 23.891", "Si 1.924 3.328 24.695", "Si 1.920 3.328 27.056", "Si 3.861 4.433 27.798", "Si 3.862 4.431 30.140", "Si -1.969 5.572 30.997", "Si 3.859 4.433 18.400", "Si 3.860 4.430 20.759", "Si -1.913 5.544 21.536", "Si -1.912 5.542 23.891", "Si 0.010 6.642 24.695", "Si 0.012 6.634 27.056", "Si 5.789 1.094 27.798", "Si 5.791 1.092 30.140", "Si 0.013 2.143 30.996", "Si 2.167 5.669 33.353", "C -3.835 6.651 34.042", "Si -3.837 6.651 36.030", "Si 1.899 1.072 37.123", "Si 0.027 2.182 39.088", "Si 0.016 1.942 33.352", "Si 1.942 3.315 33.993", "Si 1.949 3.310 36.308", "Si 3.862 4.471 37.122", "Si 1.954 5.520 39.089", "Co 5.808 1.070 39.477", "Si 5.806 1.072 41.911", "Si 1.950 3.298 40.374", "Co 0.026 6.634 42.615", "Si 0.005 6.645 44.926", "Si 0.023 2.190 43.370", "Co 0.028 4.407 39.500", "Si 0.030 4.407 41.914", "Si 3.876 6.631 40.381", "Co 5.799 3.297 42.615", "Si 5.780 3.311 44.926", "Si 1.947 5.523 43.370", "Si -2.138 5.671 33.354", "Si 0.014 6.652 33.994", "Si 0.014 6.662 36.309", "Si 5.827 1.070 37.126", "Si 3.877 2.185 39.112", "Si 3.866 2.204 33.249", "Si -1.912 3.316 33.994", "Si -1.921 3.309 36.309", "Si 0.014 4.427 37.171", "Si -1.900 5.520 39.091", "Co 1.947 1.070 39.476", "Si 1.953 1.072 41.910", "Si 5.804 3.298 40.374", "Co 3.876 6.632 42.620", "Si 3.855 6.645 44.926", "Si 3.872 2.189 43.367", "Co 3.878 4.414 39.476", "Si 3.880 4.409 41.910", "Si 0.028 6.629 40.374", "Co 1.953 3.297 42.614", "Si 1.930 3.311 44.926", "Si -1.902 5.523 43.370", "Co -1.919 5.534 45.660", "Si -1.918 5.535 47.955", "Si 5.777 1.090 46.366", "Co 3.852 4.426 48.672", "Si 3.863 4.422 50.979", "Si -0.002 6.652 49.380", "Co 1.935 3.312 51.678", "Si 1.925 3.321 53.972", "Si -1.919 5.538 52.421", "Co 0.000 2.209 54.689", "Si 3.850 4.431 55.406", "Co 0.005 2.202 45.660", "Si 0.007 2.201 47.956", "Si 3.852 4.425 46.366", "Co 5.776 1.093 48.673", "Si 5.788 1.088 50.979", "Si 1.923 3.318 49.381", "Co 0.010 6.646 51.678", "Si 0.000 6.654 53.972", "Si 0.006 2.204 52.422", "Co -1.925 5.543 54.689", "Si 5.774 1.098 55.406", "Co 1.929 5.534 45.660", "Si 1.932 5.535 47.956", "Si 1.927 1.090 46.366", "Co 0.001 4.427 48.675", "Si 0.014 4.421 50.981", "Si 3.848 6.652 49.380", "Co 5.784 3.313 51.678", "Si 5.774 3.321 53.972", "Si 1.931 5.538 52.421", "Co 3.850 2.209 54.689", "Si 0.000 4.431 55.406", "Co 3.854 2.200 45.659", "Si 3.857 2.201 47.955", "Si 0.003 4.424 46.368", "Co 1.927 1.093 48.672", "Si 1.938 1.087 50.979", "Si 5.772 3.318 49.380", "Co 3.860 6.646 51.678", "Si 3.850 6.654 53.972", "Si 3.855 2.204 52.420", "Co 1.925 5.543 54.689", "Si 1.925 1.098 55.406"]}, "notes_on_the_results": {"warnings": ["In r²SCAN a site in the second atomic layer of Si is only 0.01 eV over the interface's lowest and gives a shift of +0.16 eV, so the shift hangs on which is taken.", "Inside CoSi₂, r²SCAN puts C 1.08 eV lower in place of Co, so the main value from there isn't counted from its lowest site.", "In r²SCAN the segregation energy from CoSi₂ changes by −0.18 eV at the lower density, so the main value isn't a lone dopant's.", "2 of the relaxed structures had rearranged the cell in a way that also lowers the clean one, and were set aside. So the clean structure isn't the lowest of its composition."]}, "run_times": ["r²SCAN relaxation in our DFT code, 27 runs (156 to 157 atoms): 103 to 515 s each on 16 vCPUs (AMD EPYC).", "search of the dopant's sites with the learned potential PET-MAD (156 atoms): 529 s on 16 vCPUs (AMD EPYC).", "r²SCAN single point in our DFT code, 23 runs (2 to 156 atoms): 3 to 887 s each on 16 vCPUs (AMD EPYC).", "HSE06 single point in our DFT code, 10 runs (156 atoms): 208 to 512 s each on 32 vCPUs (AMD EPYC).", "r²SCAN relaxation in our DFT code, 4 runs (468 atoms): 706 to 863 s each on 32 vCPUs (AMD EPYC).", "r²SCAN single point in our DFT code, 4 runs (468 atoms): 395 to 686 s each on 32 vCPUs (AMD EPYC).", "r²SCAN band edges of a bulk crystal in our DFT code, 2 runs (2 atoms): 5 s each on 16 vCPUs (AMD EPYC).", "HSE06 band edges of a bulk crystal in our DFT code (2 atoms): 7 s on 16 vCPUs (AMD EPYC)."]}